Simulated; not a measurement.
{"formula": "Ag7BiF12", "space_group": "R-3", "property": "magnetic ground state among collinear orders", "method": {"name": "r²SCAN", "program": "dft", "known_error": "On oxides and halides that come out as metals without a U in our tests, it told rightly whether a magnet has a net moment or is an antiferromagnet in 25 of 44, and gave moments to 32 of 38 that have no magnetic order. Its competing phases and elements may have used any of our builds. Put on one zero, their energies agreed within 0.13 meV per atom in nine of ten, but about one magnetic run in fifty ended in another state."}, "notes": ["The moments are spins alone, and a site's is that within a sphere whose radius is about 0.4 of its atom's shortest bond.", "A label such as Ag2 counts that element's sites, in the structure's order.", "The values with spin–orbit coupling rest on a further run, with no atom moved and the spins started along c. All the others leave it out.", "Without a U, r²SCAN can turn an insulating oxide or halide with moments into a metal.", "r²SCAN can give a metal moments that are too large, or that the real one lacks, and can choose the wrong order."], "caution": "Some of these results are doubtful; see the notes after them.", "values": {"magnetic_order": "ferromagnetic", "kind_of_order_is_decided_in_this_method": true, "net_moment_μB_per_formula_unit": 2.0, "magnetisation_T": 0.075, "site_moments_μB": {"Ag2": 0.2, "F2": 0.09}, "spin_polarisation_at_fermi_level_percent": -100, "whole_band_gap_of_the_insulating_spin_eV": 2.37, "with_spin_orbit": {"sizes_of_spin_moments_μB": {"Ag": {"from": 0.02, "to": 0.2}}, "net_spin_moment_μB_per_formula_unit": 1.96}, "without_it_on_the_same_k_points": {"sizes_of_spin_moments_μB": {"Ag": {"from": 0.02, "to": 0.2}}, "net_spin_moment_μB_per_formula_unit": 2.0}, "list_of_orders": [{"order": "parallel spins", "energy_meV_per_magnetic_atom": 0}, {"order": "spins opposed in 2/3 of the Ag2–Ag2 pairs at 3.04 Å, 2/3 at 3.31 Å and 2/3 at 4.84 Å", "energy_meV_per_magnetic_atom": 4.3}, {"order": "spins opposed in all of the Ag2–Ag2 pairs at 3.04 Å, all at 3.31 Å and none at 4.84 Å", "energy_meV_per_magnetic_atom": 4.5}, {"order": "spins opposed in 1/3 of the Ag2–Ag2 pairs at 3.04 Å, 2/3 at 3.31 Å and 2/3 at 4.84 Å (0.2 μB on only 2/3 of the Ag)", "energy_meV_per_magnetic_atom": 7.6}]}, "structure": {"cell": {"a": 12.812, "c": 6.525}, "sites": [["Ag", "3a", 0, 0, 0], ["Ag", "18f", 0.0116, 0.4343, 0.7899], ["Bi", "3b", 0, 0, 0.5], ["F", "18f", 0.025, 0.8777, 0.7206], ["F", "18f", 0.0428, 0.6155, 0.8275]], "relaxed_in": "r²SCAN", "starting_structure": "a calculated one from the Alexandria database"}, "ground_state": {"method": "r²SCAN", "program": "dft", "energy_above_hull_meV_per_atom": 99}, "notes_on_the_results": {"notes": ["By their coarse meshes of k-points, the list's energies can be several meV off.", "The polarisation is averaged over about 0.1 eV, and is negative since it favours the minority spin.", "The pairs that F bridges at over 140° are Ag–F–Ag at 4.84 Å (150°).", "This is the lowest state found from 11 collinear starts. The list's distances and energies, per magnetic atom, are from rougher runs with fewer k-points, on the structure relaxed from parallel spins. With the full k-points, and relaxed only where that promised a gain, the best other state lies 4.4 meV per magnetic atom higher. The list leaves out further states, from +9.1 up. The atoms that count as magnetic here are 6/7 of the Ag.", "The ground state's Fermi level lies about 0.3 eV below a gap of about 1.9 eV, with 2 holes between them for every 20 atoms. It is a half-metal, with its gap in the majority spin."]}}